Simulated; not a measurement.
{"formula": "Cs2ZrW3O12", "space_group": "C2", "property": "band gap", "method": {"name": "HSE06, without phonons or spin–orbit coupling, but for the values that name the coupling", "program": "dft"}, "notes": ["The change that spin–orbit coupling makes to the gap is from HSE06 made self-consistent with it.", "Coordinates of k are in the reciprocal axes of the conventional cell."], "structure": {"cell": {"a": 12.877, "b": 7.465, "c": 7.391, "beta": 125.52}, "sites": [["Cs", "4c", 0.1285, 0, 0.8789], ["Zr", "2a", 0, 0.4683, 0], ["W", "2b", 0, 0.516, 0.5], ["W", "4c", 0.247, 0.2602, 0.5147], ["O", "4c", 0.0626, 0.4694, 0.7955], ["O", "4c", 0.1273, 0.3029, 0.5628], ["O", "4c", 0.1215, 0.6724, 0.5539], ["O", "4c", 0.1353, 0.2759, 0.204], ["O", "4c", 0.1317, 0.6666, 0.2044], ["O", "4c", 0.1897, 0.9828, 0.4402]], "relaxed_in": "r²SCAN", "starting_structure": "a calculated one from the Materials Project"}, "values": {"band_gap_eV": 4.4, "gap_type": "indirect, but nearly direct", "valence_top_at": "zone-boundary point k = (0, 0, 0.5)", "conduction_bottom_at": "zone-boundary point k = (1, 0, 0)", "least_direct_gap_eV": 4.42, "least_direct_gap_at": "zone-boundary point k = (1, 0, 0)", "band_gap_with_spin_orbit_eV": 4.35, "gap_type_with_spin_orbit": "indirect", "least_direct_gap_with_spin_orbit_eV": 4.39}, "measured": ["Measured on CsZr0.5W1.5O6 (alloy, Fd-3m): band gap 3.5 eV (diffuse reflectance)."], "ground_state": {"method": "r²SCAN", "program": "dft", "energy_above_hull_meV_per_atom": 0, "band_gap_eV": 3.39, "band_gap_with_spin_orbit_eV": 3.34, "magnetic_order": "none"}, "notes_on_the_results": {"on_the_method": {"known_error": "In our tests on 35 oxides of early transition metals to which it gave over 4 eV, HSE06's gap was always wider than the measured one, mostly an edge of absorption, by 1.0 eV on average."}}, "run_times": {"this_property": ["HSE06 single point with band energies, 2 runs (18 atoms, 16 k-points, bands at 3 k-points): 9 to 37 s each on 16 vCPUs.", "HSE06+SOC single point with band energies (18 atoms, 16 k-points, bands at 3 k-points): 65 s on 16 vCPUs (AMD EPYC).", "Together these used 30 vCPU-minutes."]}}